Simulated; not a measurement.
{"formula": "CsNpF6", "space_group": "R-3", "property": "Mössbauer parameters", "of": {"nucleus": "237Np"}, "method": {"name": "r²SCAN", "program": "dft", "known_error": "In our tests its isomer shifts missed 6 measured ones by 6 mm/s on average, of a range of 92."}, "notes": ["The parameters are for atoms at rest. They are calculated with harder PAW data than usual. Velocities are for the γ ray of 59.54 keV. They are calculated without the U, on the structure and in the magnetic order that r²SCAN+U gave. The coupling is eQVzz, for the ground level's tabulated quadrupole moment Q of +3886 mb (Stone, IAEA, INDC(NDS)-0833, 2021).", "The isomer shift is against NpAl₂, from the density at the nucleus by a straight line that is fitted to the measured shifts of 6 sites. So few sites, of which only one is in a metal, make the known error itself unsure. The one of Np(VI) was missed by 16 mm/s when it was left out of the fit. We haven't compared this nucleus's calculated couplings with measured ones.", "Spin–orbit coupling is left out, which can move the gradients at and beside Np. In our tests it moved some heavy elements' by next to nothing, and Bi's in Bi₂Se₃ by over half.", "The gradients are those of the magnetic state, whose order, uneven filling of the orbitals or slight distortion can give a site a gradient or an asymmetry that the structure's symmetry forbids.", "The remaining notes are on the crystal's structure and ground state.", "The ground state's moments on neptunium are the spins alone, without the orbital moments that spin–orbit coupling brings. The real moments on neptunium, and their order, may be quite different, or they may vanish.", "With spin–orbit coupling a gap in r²SCAN+U is usually too narrow, so it needn't be nearer the real one than the gap without.", "r²SCAN+U can choose the wrong magnetic order, or give one to a crystal that really has none."], "caution": "The crystal's structure or ground state is in some doubt; see the notes after the results.", "structure": {"cell": {"a": 8.015, "c": 8.291}, "sites": [["Cs", "3a", 0, 0, 0], ["Np", "3b", 0, 0, 0.5], ["F", "18f", 0.0464, 0.227, 0.6487]], "relaxed_in": "r²SCAN+U (U = 1 eV on Np)", "starting_structure": "a calculated one, made by putting other elements into a structure from the Materials Project or the Crystallography Open Database and relaxing it with the learned potential PET-OMat"}, "values": {"sites": {"Np": {"isomer_shift_mm_per_s": -39, "quadrupole_coupling_mm_per_s": null}}}, "ground_state": {"method": "r²SCAN+U", "program": "dft", "energy_above_hull_meV_per_atom": 0, "magnetic_order": "ferromagnetic", "kind_of_order_is_decided_in_this_method": false}, "notes_on_the_results": {"notes": ["At Np the calculation gives a quadrupole coupling eQVzz of −32.89 mm/s, from Vzz = −16.8 along c and η = 0.04, with Vzz in 10²¹ V/m².", "No quadrupole coupling is given as a value, since the f shell may be partly filled, and this calculation can't be relied on for which of its orbitals are filled.", "No hyperfine field is given, since at Np it usually comes mostly from the 5f electrons' orbital moment, which needs spin–orbit coupling.", "The remaining notes are on the crystal's structure and ground state.", "The magnetic order is undecided, since the lowest states are too close to rank with confidence.", "An order of the f orbitals strains the crystal by up to 2.8% and shifts atoms by up to 0.04 Å, which is averaged out in the structure that is given.", "The electrons with a U may settle in several states, and this is the lowest that a search found in this cell. An order of f orbitals can distort a crystal far more here than it really does."]}, "run_times": {"this_property": ["r²SCAN single point (8 atoms, 60 k-points, spin-polarised): 17 s on 4 vCPUs (AMD EPYC).", "r²SCAN single point (8 atoms, 280 k-points, spin-polarised): 48 s on 16 vCPUs (Intel Xeon).", "r²SCAN single point with electric field gradients (8 atoms, 280 k-points, spin-polarised, 800 eV cutoff): 47 s on 16 vCPUs (AMD EPYC).", "Together these used 26 vCPU-minutes."]}}